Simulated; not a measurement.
{"formula": "Sc8CN3", "space_group": "R-3m", "property": "optical response and colour of a metal", "method": {"name": "r²SCAN", "program": "dft", "known_error": "In our tests on 21 metals, its reflectance near 633 nm missed the measured one by 4 percentage points in the median, but by 19 to 28 in copper, TiN and AuAl₂, and in an earlier test by 38 in VN."}, "notes": ["The spectrum is that of independent particles, without local fields or spin–orbit coupling. The free electrons' damping isn't calculated, but taken as 0.1 eV. The transitions between bands are smeared by 0.1 eV, and their lifetimes, which would smooth peaks and dips, are left out.", "A reflectance is a flat surface's at normal incidence, and the colour is that of its mirror reflection in daylight. They and ε are means over polarisations. The film is free-standing and has that mean ε, and the sunlight is AM1.5G. The sphere is far smaller than the wavelength, and a value for a range is a mean over photon energy. The dip is the lowest clear local minimum from 390 to 750 nm, and its place is only rough.", "The lowest plasmon is taken as the first energy at which ε₁ rises through zero with an ε₂ under 2, or under 5 if that zero is sharp. The strongest peak of energy loss can lie far higher. Over 8 eV ε₁ often grazes zero, so the plasmon can be many eV wide, and another zero could have counted. Its energy hasn't been tested against measurement."], "values": {"unscreened_plasma_energy_of_free_electrons_eV": 3.3, "least_unscreened_plasma_energy_over_polarisations_eV": 1.79, "polarisation_of_plasmon_and_onset": "across c", "lowest_plasmon_eV": 12.52, "interband_onset_eV": 0.33, "reflectance_percent": {"450 nm": 23, "550 nm": 35, "633 nm": 45, "650 nm": 47}, "permittivity_at_633_nm": {"ε1": 1.6, "ε2": 7.8}, "dip_in_reflectance": {"wavelength_nm": 450, "reflectance_percent": 23}, "interband_ε2": {"0.5 eV": 14, "0.75 eV": 14, "1 eV": 14, "1.25 eV": 19, "1.5 eV": 15, "2 eV": 7.9, "3 eV": 6.1, "5 eV": 7.6}, "colour_CIELAB": {"L*": 66, "a*": 7, "b*": 17, "C*": 19}, "sunlight_absorbed_by_an_opaque_piece_percent": 55, "daylight_through_a_10_nm_film_percent": 49, "width_of_hyperbolic_range_eV": 0.03, "absorption_of_a_small_sphere_in_water_um2_per_um3": {"400 to 700 nm": 24, "700 to 1350 nm": 8.2}, "mean_interband_ε2_from_800_to_2500_nm": 16}, "structure": {"cell": {"a": 6.489, "c": 16.127}, "sites": [["Sc", "6c", 0, 0, 0.2579], ["Sc", "18h", 0.1657, 0.8343, 0.5906], ["C", "3a", 0, 0, 0], ["N", "9e", 0.5, 0, 0]], "relaxed_in": "r²SCAN", "starting_structure": "a calculated one from the Alexandria database"}, "ground_state": {"method": "r²SCAN", "program": "dft", "energy_above_hull_meV_per_atom": 25, "magnetic_order": "none"}, "notes_on_the_results": {"notes": ["The free electrons' plasma energy is 3.30 eV (3.8 across c and 1.8 along c). The plasmon is given for light polarised across c, where the crystal conducts best. That polarisation's ε₁ first rises through zero at 1.11 eV, but with an ε₂ of 17 that is too damped to count as a plasmon. The lowest zero that is sharp, or has little loss, is the plasmon at 12.52 eV.", "Up to 8 eV, the mean ε₂ of the transitions between bands has local peaks of 19 at 0.6 eV, 19 at 1.3 eV, 6.5 at 3.1 eV and 8.3 at 5.2 eV. For light polarised across c, the ε₂ of the transitions between bands first reaches 1 at 0.33 eV. A clear window, in which it stays under 1 just above the plasmon, is looked for only where the plasmon lies under 5 eV.", "At 633 nm, by axis, ε is −3.1 + 5.7i across c and 11 + 12i along c. Depending on the polarisation, it reflects 48% across c and 40% along c, a contrast of 8 points.", "Between 0.5 and 5 eV, a small sphere of it in water absorbs with its most prominent peak at 2.14 eV, where its cross-section for each volume is 30 μm² per μm³ and ε is −1.3 + 4.5i for the polarisation that absorbs most. By 5 eV that cross-section has risen further, to 38. The sphere's plasmon needs ε₁ near −3.5 and a small ε₂.", "From 1.23 eV to 2.28 eV, ε₁ is negative for one polarisation and positive for another, and that is the widest of several such stretches. But to count as hyperbolic it has to be larger in size than ε₂ in both, and no such range is 0.05 eV wide. Within that stretch it comes nearest at 1.72 eV, where ε is −6.0 + 8.5i across c and 7.1 + 9.5i along c."]}, "run_times": {"this_property": ["r²SCAN single point with independent-particle optics (12 atoms, 7×7×7 k-mesh, 99 empty bands): 29 min on 4 vCPUs (AMD EPYC)."]}}